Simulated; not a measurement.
{"fragment": "CH3C(CH2)(CH3)N", "formula": "C4H8N", "face": "Mo(321)", "about": "Part of a network of reactions for the thermal atomic layer deposition of Mo on itself. The slab was cut from the crystal at rev-vdW-DF2's lattice (a = 3.149 Å), and is 8.2 Å thick, with its lowest 45% of atoms held. It has narrow (110) terraces, between close-packed steps. In rev-vdW-DF2's tests of this slab with Cl, CO and an adatom, a finer k-mesh than the energies' moved an energy of adsorption by up to 0.02 eV (0.9%), a wider cell (where the site was the same) by 0.010 eV (0.5%), and more held layers by 0.007 eV (0.4%), where the percentages are of those energies' mean size.", "method": "Plane-wave PAW DFT. rev-vdW-DF2 made the structures and vibrations, from starts that learned potentials proposed, and r²SCAN+rVV10, optB88-vdW and RPBE are single points on those structures. optB88-vdW is close kin to rev-vdW-DF2, so their agreement shows little, and RPBE has no dispersion, so it binds large fragments too weakly. A star marks what is adsorbed. Each fragment is alone in its cell on a clean face, where a film that grows is crowded and rough. Energies are electronic, with no zero-point energy unless they say so. The slab is Mo66, with its lowest 30 atoms held, in a cell of 1.11 nm² by 25 Å, with a dipole correction. Its k-mesh is 2×2 shifted for structures and 3×3 for energies, which are extrapolated from a Gaussian smearing of 0.2 eV. Each energy had a search for lower electronic states. rev-vdW-DF2's also tested for a magnet, and the other methods have spin only where it found one. Free molecules and solids were relaxed in rev-vdW-DF2 too, in cells and meshes of their own, and each method has one cutoff for them and the slab. Atoms count as bonded within 1.22 times the sum of their covalent radii plus 0.1 Å, and hollows of different stacking aren't told apart. Wavenumbers are with the slab held still, so by the reduced mass the stretch of a bond to one of its atoms is too low, by up to about half where that atom is much the lighter.", "search": "The learned potential PET-MAD relaxed 112 starts, which were made by docking it at random sites. It then tried 96 changes to the lowest. Another learned potential relaxed 144 more starts. DFT relaxed 5 of the proposed structures.", "known_errors": ["Against 9 binding energies of H, O and small molecules on Ru, Rh and Ir, derived from measurements, the mean absolute error was 0.33 eV (29% of the mean size) in rev-vdW-DF2, 0.49 (43%) in r²SCAN+rVV10, 0.33 (29%) in optB88-vdW and 0.29 (25%) in RPBE. In rev-vdW-DF2, all of them were too strong. RPBE's error is mostly that of NH₃ and two alkanes, which it binds too weakly or not at all. In rev-vdW-DF2, 7 differences between them of over 0.2 eV (0.61 on average) were 25% off, and 100% had the right sign. So rev-vdW-DF2 missed our pass mark (0.2 eV and 25%, with differences under 50% off and 85% right in sign). Trends between faces are barely tested. No measured case had a halogen, a precursor or a large ligand, or was on Mo or a compound.", "A random 75 early fragments were searched again, about three times as hard and from another seed. In rev-vdW-DF2 that found a state over 0.1 eV lower (3% of a mean formation energy) in 6 of them, by at most 0.8 eV. The larger ones among them had had about 50 to 65 starts on PET-MAD, where later ones have 112."], "first_starts_that_became_something_else_on_PET-MAD": {"cyclo[C(CH3)2CH2N]*": 23, "CH3C(CH3)NCH* + H*": 2, "CH3C(CH3)NCH2*": 2, "cyclo[C(CH3)2CN]* + 2 H*": 1}, "formation_energy_eV": {"reaction": "4 CH4(g) + NH3(g) → CH3C(CH2)(CH3)N* + 5.5 H2(g)", "rev-vdW-DF2": 0.89, "r²SCAN+rVV10": 1.11, "optB88-vdW": 0.87, "RPBE": 2.98, "range": "2.11 eV, 144% of their mean size (0.24 eV without RPBE)", "signs": "agree"}, "in_rev-vdW-DF2": {"bonded": "C to 2 Mo; H to 1 Mo; N to 3 Mo", "bonds_to_the_slab_Å": {"C1–Mo(s)": [2.26, 2.39], "H3–Mo(s)": [2.07], "N13–Mo(s)": [2.09, 2.09, 2.11]}, "own_bonds_Å": {"C1–H3": 1.14, "C1–C4": 1.56, "C4–C5": 1.53, "C4–C9": 1.53, "C4–N13": 1.5}, "bader_charge_e": -1.36, "bader_charges_e": {"C1": -0.43, "C4": 0.34, "C5": 0.0, "C9": 0.01, "N13": -1.2}, "work_function_eV": {"clean": 4.45, "with_it": 4.07}, "d_band_centre_of_the_bonded_atoms_when_clean_eV": -0.19, "largest_move_of_a_slab_atom_Å": 0.12, "wavenumbers_cm-1": "74 157 172 219 232 260 283 341 377 404 483 526 559 564 769 865 901 910 974 998 1085 1141 1158 1202 1331 1352 1358 1413 1417 1432 1437 2503 2857 2905 2911 2973 2979 2990 2995", "poses_and_their_eV_above_it_on_the_structures_mesh": [["C to 2 Mo; H to 1 Mo; N to 3 Mo", 0.0], ["C to 2 Mo; H to 1 Mo; N to 3 Mo", 0.37], ["C to 2 Mo; H to 1 Mo; N to 4 Mo", 0.41], ["C to 2 Mo; H to 1 Mo; C to 1 Mo; N to 3 Mo", 0.42], ["C to 2 Mo; H to 1 Mo; N to 4 Mo", 0.69]], "structure_Å": "C1 0.00 0.00 1.64; H2 -0.69 0.01 2.51; H3 0.64 -0.91 1.90; C4 0.94 1.24 1.69; C5 0.20 2.42 2.34; H6 0.83 3.32 2.34; H7 -0.07 2.18 3.38; H8 -0.72 2.65 1.78; C9 2.20 0.93 2.52; H10 2.85 1.81 2.58; H11 1.92 0.64 3.55; H12 2.77 0.10 2.06; N13 1.36 1.64 0.31; Mo(s) 0.36 -1.72 0.02; Mo(s) -1.65 0.14 0.09; Mo(s) 0.33 0.98 -1.41; Mo(s) 1.29 3.48 -0.67; Mo(s) 3.22 1.51 -0.65"}, "run_times": ["a search for a fragment's poses with the learned potential PET-MAD (79 atoms): 689 s on 16 vCPUs (Intel Xeon).", "relaxations with a learned potential, and not DFT (79 atoms): 13 s on one shared H100.", "rev-vdW-DF2 relaxation of a slab, 6 runs (66 to 79 atoms): 29 to 450 s each on 16 vCPUs (AMD EPYC, Intel Xeon).", "rev-vdW-DF2 single point on a slab, with a search for lower electronic states, 3 runs (66 to 79 atoms): 16 to 631 s each on 16 vCPUs (AMD EPYC, Intel Xeon).", "r²SCAN+rVV10 single point on a slab, with a search for lower electronic states, 2 runs (66 to 79 atoms): 117 to 421 s each on 16 vCPUs (AMD EPYC, Intel Xeon).", "optB88-vdW single point on a slab, with a search for lower electronic states, 2 runs (66 to 79 atoms): 36 to 99 s each on 16 vCPUs (AMD EPYC, Intel Xeon).", "RPBE single point on a slab, with a search for lower electronic states, 2 runs (66 to 79 atoms): 34 to 153 s each on 16 vCPUs (AMD EPYC, Intel Xeon).", "rev-vdW-DF2 force constants of an adsorbate by finite differences in the DFT code, 3 runs (79 atoms): 689 to 1,234 s each on 16 vCPUs (Intel Xeon)."]}